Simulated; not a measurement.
{"formula": "SrNi2Ge", "space_group": "P6_3/mmc", "property": "surface energy and work function", "of": {"face": "(0 0 0 1)", "termination": "half a plane of Sr, with Ni at 2.28 Å beneath it as cut"}, "method": {"name": "r²SCAN on a slab", "program": "dft", "known_error": "In our r²SCAN tests, work functions were 0.2 eV too low on average and up to 0.7 (37 faces of 16 crystals), and five elements' mean surface energies within 21% of measurement; compounds' are untested."}, "notes": ["The slab has no spin, so any moment that Ni would take up at the face is left out.", "The surface stress is rough: in our test on one face of a metal, it went from 0.8 to 1.9 N/m with the mesh and the thickness.", "The cut leaves half of one plane on each side, and a face that ends in a whole plane can have very different values.", "The cut breaks 27.5 Sr–Ni (2.96 to 3.28 Å) and 20.7 Sr–Ge (3.53 Å) bonds per nm², for the two new faces together.", "The slab is bare and stoichiometric. A learned potential (PET-OMat) chose its cut and starting positions, from which r²SCAN relaxed it. A reconstruction may have been missed, and no other thickness was tried."], "structure": {"cell": {"a": 4.096, "c": 10.477}, "sites": [["Sr", "2c", "1/3", "2/3", 0.25], ["Ni", "4f", "1/3", "2/3", 0.5325], ["Ge", "2a", 0, 0, 0]], "relaxed_in": "r²SCAN", "starting_structure": "a calculated one from the Materials Project", "slab": {"atoms": 16, "thickness_A": 10.5, "surface_cell": {"a": 4.1, "b": 7.09, "gamma": 90.0}}}, "values": {"surface_energy_J_per_m2": 1.04, "work_function_eV": 2.38, "tensile_surface_stress_averaged_over_directions_N_per_m": 0.4, "outer_atoms_move_out_from_slab_middle_A": {"Sr": -0.27}}, "ground_state": {"method": "r²SCAN", "program": "dft", "energy_above_hull_meV_per_atom": 1, "magnetic_order": "none"}, "notes_on_the_results": {"notes": ["Another cut of this face gives 1.07 J/m², as the mean of its two sides."]}, "run_times": {"this_property": ["The learned potential PET-OMat, first guess at the structure, which DFT may not use (8 atoms): 8 s on 4 vCPUs (Intel Xeon).", "The learned potential PET-OMat, screening and relaxations of candidate slabs, 3 runs (at most 112 atoms): from 41 s (1 face) to 3.9 min (14 faces) on 16 vCPUs, summing to 5.4 min.", "r²SCAN relaxation in a fixed cell, 2 runs (cell with vacuum): 17 s (8 atoms, 81 k-points, 4 steps) and 80 s (16 atoms, 54 k-points, 5 steps) on 4 vCPUs.", "r²SCAN relaxation in a fixed cell, 4 runs (cell with vacuum): from 48 s (24 atoms, 36 k-points, 5 steps) to 2.9 min (64 atoms, 18 k-points, 5 steps) on 16 vCPUs (AMD EPYC), summing to 7.6 min.", "r²SCAN single point, 6 runs: from 12 s (8 atoms, 1,372 k-points) to 2.3 min (8 atoms, 1,400 k-points) on 4 vCPUs, summing to 8.9 min.", "r²SCAN single point, 5 runs: from 64 s (24 atoms, 84 k-points, cell with vacuum) to 2.9 min (64 atoms, 42 k-points, cell with vacuum) on 16 vCPUs (AMD EPYC), summing to 10 min.", "Together these used 6.9 vCPU-hours.", "These runs were for 6 cuts of its faces together."]}}